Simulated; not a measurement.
{"formula": "Sr9In3O2", "space_group": "P-3m1", "property": "orbital make-up of the electronic states", "method": {"name": "r²SCAN, with Löwdin's projections of the states", "program": "our DFT code", "known_error": "In our tests on 61 crystals, our DFT code and VASP agreed within 0.05 eV on a centre and 1 point on a share nine times in ten, but another choice of orbitals often changes a share by 10 to 60% of itself, and typically moves a centre by 0.1 eV, or by 0.3 for an early metal's d and 0.7 for a metal's p."}, "notes": ["Our DFT code projects the states on free atoms' orbitals, made orthogonal by Löwdin's method, and our own script averages over energy, so counts and shares are approximate.", "A shell's centre is the mean energy of the middle 80% of its filled states, over all its element's atoms, and its marks are the means around their 10% and 90% points. Its count includes its share of the bonds, so a formally empty shell has one too.", "What a shell has below the lowest energy that is counted, as in the 2s bands of N, O and F, is left out, so its count can be short.", "Energies are from the Fermi level, and states are counted down to −12 eV, or −17 for In 5s. A shell may have gaps between its marks, so its centre is a mean and needn't be a level. Weight in a distant band can pull a mark far out, and the centre too.", "Densities of states are of both spins, and are converged to about 5%, except beside narrow peaks and in dips. Those at the Fermi level are averaged over about 0.1 eV, so beside a steep edge they take in its tail.", "The rest of the states lies in shells that aren't named, such as most elements' outer s, or in no orbital, as between the atoms. Most metals' empty p shells aren't projected on, so their neighbours' counts and shares take in part of that weight.", "The empty d shell of Sr is projected on for the shares, and not for the counts.", "The d shell of Sr is wide enough to take in part of the neighbours' states, so its weight at the Fermi level can be too high.", "These states are calculated without spin–orbit coupling, which would split In 5p.", "The remaining notes are on the crystal's structure and ground state.", "r²SCAN can give a metal moments that are too large, or that the real one lacks, and can choose the wrong order."], "structure": {"cell": {"a": 7.467, "c": 9.16}, "sites": [["Sr", "3e", 0.5, 0, 0], ["Sr", "6i", 0.1735, 0.8265, 0.3228], ["In", "1a", 0, 0, 0], ["In", "2d", "1/3", "2/3", 0.6641], ["O", "2d", "1/3", "2/3", 0.1649]], "relaxed_in": "r²SCAN", "starting_structure": "a calculated one from the Alexandria database"}, "values": {"filled_shells": {"In 5s": {"electrons_per_atom": 1.6, "centre_eV": -4.91, "lower_mark_eV": -5.4, "upper_mark_eV": -3.5}, "In 5p": {"electrons_per_atom": 3.6, "centre_eV": -0.8, "lower_mark_eV": -1.7, "upper_mark_eV": -0.2}, "O 2p": {"electrons_per_atom": 5.4, "centre_eV": -4.52, "lower_mark_eV": -4.9, "upper_mark_eV": -4.3}}, "states_at_the_fermi_level_per_eV_per_atom": 0.63, "mean_states_per_eV_per_atom_in_ranges_from_the_fermi_level": {"−1.5 to 0 eV": 0.65, "−0.3 to 0 eV": 0.72, "0 to 0.3 eV": 0.44, "0 to 1.5 eV": 0.45}, "shares_at_the_fermi_level_percent": {"Sr 4d": 55, "In 5p": 42, "the rest": 3}, "states_at_the_fermi_level_per_eV_per_atom_of_its_element": {"Sr 4d": 0.54, "In 5s": 0.008, "In 5p": 1.23, "O 2p": 0.004}}, "ground_state": {"method": "r²SCAN", "program": "our DFT code", "energy_above_hull_meV_per_atom": 29, "magnetic_order": "antiferromagnetic"}, "notes_on_the_results": {"notes": ["Within 1.5 eV of the Fermi level the density of states, per eV and atom and averaged over about 0.1 eV, is highest (1.09) at the upper end of that range. Within 1.5 eV of the Fermi level it is lowest (0.10) at +0.40 eV."]}, "run_times": {"this_property": ["Our DFT code, r²SCAN single point with density of states, 2 runs (28 atoms, 108 k-points, 400-point k-mesh for the density of states, spin-polarised): 4.8 to 5.0 min each on 16 vCPUs (AMD EPYC).", "Of these, the runs added for the analysis of the shells (methods run: r²SCAN) used 80 vCPU-minutes.", "Of these, the runs added for the analysis of the Fermi level (methods run: r²SCAN) used 77 vCPU-minutes.", "A calculation may also rest on runs that weren't added for it."]}}